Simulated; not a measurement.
{"formula": "AgClO4·H2O", "space_group": "Pbca", "property": "spin–orbit splittings at the band edges", "method": {"name": "r²SCAN with spin–orbit coupling", "program": "dft", "known_error": "In our tests on 11 semiconductors with no atom heavier than tellurium, r²SCAN's split-off energies were typically 5% under the measured ones (in Carrier and Wei, arXiv:cond-mat/0403409), while its gaps are usually too narrow, and its spin splittings have had only one test against measurement (Sakano et al., arXiv:1205.3005)."}, "notes": ["The bands, and so the gap, were made self-consistent with spin–orbit coupling, with no atom moved.", "The crystal has an inversion, which with time reversal keeps every level twofold, so no band's spins are split.", "The remaining notes are on the crystal's structure and ground state.", "r²SCAN+rVV10 puts Cu's and Ag's filled d levels too high, so such a compound's gap is typically 0.8 to 1.5 eV too narrow, and can close."], "structure": {"cell": {"a": 7.435, "b": 13.096, "c": 8.24}, "sites": [["Ag", "8c", 0.1173, 0.1589, 0.2407], ["H", "8c", 0.1453, 0.6331, 0.5163], ["H", "8c", 0.1561, 0.5298, 0.4232], ["Cl", "8c", 0.1043, 0.6282, 0.8715], ["O", "8c", 0.0099, 0.1923, 0.5286], ["O", "8c", 0.011, 0.5375, 0.8206], ["O", "8c", 0.1386, 0.6029, 0.4083], ["O", "8c", 0.1583, 0.6875, 0.7291], ["O", "8c", 0.2354, 0.1009, 0.9637]], "relaxed_in": "r²SCAN+rVV10", "starting_structure": "a measured one from the Crystallography Open Database"}, "values": {"r²SCAN_gap_without_the_coupling_eV": 3.49, "r²SCAN_gap_with_the_coupling_eV": 3.43, "valence_top_at": "Γ", "conduction_bottom_at": "Γ", "valence_spin_splitting_meV": 0, "valence_spin_splitting_coefficient_α_eV_Å": 0, "conduction_spin_splitting_meV": 0, "conduction_spin_splitting_coefficient_α_eV_Å": 0}, "ground_state": {"method": "r²SCAN+rVV10", "program": "dft", "energy_above_hull_meV_per_atom": 112, "magnetic_order": "none"}, "notes_on_the_results": {"notes": ["Without the coupling, neither edge is a threefold level that lies clear of the other bands, so no split-off energy is given.", "The remaining notes are on the crystal's structure and ground state.", "Its volume ends 7% smaller than in the measured structure from which it began. The calculation leaves out thermal and zero-point expansion."]}, "run_times": {"this_property": ["r²SCAN single point, 2 runs (72 atoms): 7 s (18 k-points) and 22 s (48 k-points) on 16 vCPUs.", "r²SCAN single point with band energies, 2 runs (72 atoms, 18 k-points): 16 s (bands at 5 k-points) and 58 s (bands at 60 k-points) on 16 vCPUs (Intel Xeon).", "r²SCAN+SOC single point with band energies (72 atoms, 18 k-points, with a search for the band edges over many further k-points): 2.6 min on 16 vCPUs (Intel Xeon).", "Together these used 70 vCPU-minutes."]}}